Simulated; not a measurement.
{"formula": "Rb4Ag2BiAs", "space_group": "Amm2", "property": "Bader charges", "method": {"name": "r²SCAN+rVV10, with Bader's analysis of the density", "program": "our DFT code", "known_error": "In our tests on over 100 crystals, our DFT code's and VASP's mean charges of an element differed by 0.01 e in the median, and by about 0.3 e at most, in perchlorates, where our DFT code's match a calculation with all the electrons."}, "notes": ["A Bader charge is not an oxidation state: in a salt it's usually smaller, and in an alloy it also counts how the atoms share the space.", "Our own script averages the atoms' charges, and gives any maximum of the density on a bond between two like atoms of a non-metal or metalloid to those atoms.", "The values leave out spin–orbit coupling.", "The remaining notes are on the crystal's structure and ground state.", "The gap in r²SCAN+rVV10 is typically 20 to 30% too narrow, by our tests.", "With spin–orbit coupling a gap in r²SCAN+rVV10 is usually too narrow, so it needn't be nearer the real one than the gap without."], "values": {"mean_charges_e": {"Rb": 0.72, "Ag": -0.3, "Bi": -1.08, "As": -1.19}, "mean_basin_volumes_Å3": {"Rb": 30.8, "Ag": 33.0, "Bi": 51.8, "As": 41.5}}, "structure": {"cell": {"a": 6.39, "b": 10.737, "c": 8.242}, "sites": [["Rb", "4d", 0, 0.1637, 0], ["Rb", "4e", 0.5, 0.1773, 0.2958], ["Ag", "4c", 0.2684, 0, 0.6716], ["Bi", "2a", 0, 0, 0.4085], ["As", "2b", 0.5, 0, 0.9218]], "relaxed_in": "r²SCAN+rVV10", "starting_structure": "a calculated one from the Open Quantum Materials Database"}, "ground_state": {"method": "r²SCAN+rVV10", "program": "our DFT code", "energy_above_hull_meV_per_atom": 7, "magnetic_order": "none"}, "run_times": {"this_property": ["Our DFT code, r²SCAN+rVV10 single point with Bader charges (8 atoms, 144 k-points): 38 s on 4 vCPUs (Intel Xeon)."]}}